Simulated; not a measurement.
{"formula": "MoPdPt14", "space_group": "P4/mmm", "property": "Bader charges", "method": {"name": "r²SCAN, with Bader's analysis of the density", "program": "our DFT code", "known_error": "In our tests on over 100 crystals, our DFT code's and VASP's mean charges of an element differed by 0.01 e in the median, and by about 0.3 e at most, in perchlorates, where our DFT code's match a calculation with all the electrons."}, "notes": ["Sites are numbered by element in the order of the structure's list, and are given only where an element's atoms differ by 0.05 e or more.", "A Bader charge is not an oxidation state: in a salt it's usually smaller, and in an alloy it also counts how the atoms share the space.", "Our own script averages the atoms' charges, and gives any maximum of the density on a bond between two like atoms of a non-metal or metalloid to those atoms.", "Electrons between the atoms, as in an electride, count as an atom's unless the density has a maximum there.", "The values leave out spin–orbit coupling."], "structure": {"cell": {"a": 5.566, "c": 7.867}, "sites": [["Mo", "1a", 0, 0, 0], ["Pd", "1c", 0.5, 0.5, 0], ["Pt", "1b", 0, 0, 0.5], ["Pt", "1d", 0.5, 0.5, 0.5], ["Pt", "2e", 0, 0.5, 0.5], ["Pt", "2f", 0, 0.5, 0], ["Pt", "8r", 0.2471, 0.2471, 0.2446]], "relaxed_in": "r²SCAN", "starting_structure": "a calculated one from the Alexandria database"}, "values": {"mean_charges_e": {"Mo": 1.33, "Pd": 0.18, "Pt": -0.11}, "charges_of_unlike_sites_e": {"Pt1": 0.01, "Pt2": -0.11, "Pt3": -0.04, "Pt4": -0.19, "Pt5": -0.12}, "mean_basin_volumes_Å3": {"Mo": 11.9, "Pd": 13.3, "Pt": 15.6}}, "ground_state": {"method": "r²SCAN", "program": "our DFT code", "energy_above_hull_meV_per_atom": 21, "magnetic_order": "none"}, "run_times": {"this_property": ["Our DFT code, r²SCAN single point with Bader charges (16 atoms, 864 k-points): 38 s on 16 vCPUs (Intel Xeon)."]}}